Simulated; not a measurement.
{"formula": "MnFeSe4", "space_group": "P2/m", "property": "Bader charges", "method": {"name": "r²SCAN+rVV10, with Bader's analysis of the density", "program": "our DFT code", "known_error": "In our tests on over 100 crystals, our DFT code's and VASP's mean charges of an element differed by 0.01 e in the median, and by about 0.3 e at most, in perchlorates, where our DFT code's match a calculation with all the electrons."}, "notes": ["Sites are numbered by element in the order of the structure's list, and are given only where an element's atoms differ by 0.05 e or more.", "A Bader charge is not an oxidation state: in a salt it's usually smaller, and in an alloy it also counts how the atoms share the space.", "Our own script averages the atoms' charges, and gives any maximum of the density on a bond between two like atoms of a non-metal or metalloid to those atoms.", "Electrons between the atoms, as in an electride, count as an atom's unless the density has a maximum there.", "The remaining notes are on the crystal's structure and ground state.", "Without a U, r²SCAN+rVV10 can turn an insulating sulfide or selenide with moments into a metal, as r²SCAN did GaV₄S₈ in our tests, though most such metals had no gap in HSE06 either.", "r²SCAN+rVV10 can give a metal moments that are too large, or that the real one lacks, and can choose the wrong order."], "caution": "The crystal's structure or ground state is in some doubt; see the notes after the results.", "values": {"mean_charges_e": {"Mn": 1.13, "Fe": 0.88, "Se": -0.5}, "charges_of_unlike_sites_e": {"Se1": -0.47, "Se2": -0.54}, "mean_basin_volumes_Å3": {"Mn": 10.2, "Fe": 10.2, "Se": 25.1}}, "structure": {"cell": {"a": 6.082, "b": 3.557, "c": 5.583, "beta": 89.77}, "sites": [["Mn", "1a", 0, 0, 0], ["Fe", "1e", 0.5, 0.5, 0], ["Se", "2m", 0.3407, 0, 0.241], ["Se", "2n", 0.1724, 0.5, 0.7519]], "relaxed_in": "r²SCAN+rVV10", "starting_structure": "a calculated one from the Alexandria database"}, "ground_state": {"method": "r²SCAN+rVV10", "program": "our DFT code", "energy_above_hull_meV_per_atom": 58, "magnetic_order": "ferrimagnetic", "kind_of_order_is_decided_in_this_method": false}, "notes_on_the_results": {"notes": ["The remaining notes are on the crystal's structure and ground state.", "The crystal's relaxation moved far from the starting structure.", "The magnetic order is undecided, since the lowest states are too close to rank with confidence.", "In its magnetic order, a distortion shifts atoms by up to 0.02 Å, which is averaged out in the structure that is given."]}, "run_times": {"this_property": ["Our DFT code, r²SCAN+rVV10 single point with Bader charges (24 atoms, 180 k-points, spin-polarised): 5.5 min on 16 vCPUs (AMD EPYC)."]}}